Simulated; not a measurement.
{"material": "amorphous Ge₂₇Ag₁₈Te₃₀Se₂₅", "family": "infrared chalcogenide glasses", "design": {"base": "Ge", "second": "Te", "second_percent": 30, "third": "Se", "third_percent": 25, "fourth": "Ag", "fourth_percent": 18}, "nominal_atomic_percent": {"Ag": 18.0, "Ge": 27.0, "Se": 25.0, "Te": 30.0}, "method": "One cell of this glass, which learned potentials quenched from the melt and DFT then relaxed. One cell's values scatter about the glass's. The melts were cooled under a load, which was chosen to bring six trial glasses near their measured densities. So fast a quench leaves more disorder than a real glass has, and the composition may really crystallise or unmix. VASP then calculated the cells in r²SCAN+rVV10 at one k-point, without spin. A learned potential proposes how the ions follow a strain or a field, and directions in which it slides are pinned. That can leave one cell's modulus a fifth too high. The moduli are Voigt's averages, an upper bound. Neighbours are counted within 0.4 Å of the sum of their covalent radii but not across four-membered rings, and their means are over the atoms. The mean bond length averages each kind of bond's median. The formation energy is from the elements' crystals and molecules, with no correction. The electrons' responses are plain r²SCAN's. The spectrum is of independent electrons on a finer mesh, with the empty bands raised by HSE06's shift. Tauc's line is fitted where α is 100,000 to 400,000 per cm. The index is at 1550 nm, from that spectrum alone. The index leaves out the defects' absorption, below the Tauc gap or under 0.25 eV in r²SCAN. A nearly gapless cell's index can be a fifth from the others'.", "check_against_measurements": {"summary": "Against measurements on chalcogenide films and glasses, this method's mean error, and its root-mean-square error in a change, were: density 3% low and 4% (32 cases, and 1 with no value); Young's modulus 14% low and 20% (32 cases); index 7% high and 11% (18 cases); dielectric constant κ 4% high and 24% (8 cases, and 2 with no value); Tauc gap 22% low and 29% (27 cases). Over amorphous materials of all sorts, they were 1% high and 2% for 50 bond lengths, and 1% high and 13% for 53 coordination numbers. Between like materials the Tauc gap did no better than predicting no change. There were too few cases to judge dielectric constant κ. No formation energy or thermal conductivity was compared.", "properties": {"density": {"bar": "met", "least_change_taken_as_resolved": "10%"}, "Young's modulus": {"bar": "missed, with an error in a change of 20%, against a bar of 13% and 44% for predicting no change", "least_change_taken_as_resolved": "22%"}, "refractive index": {"bar": "missed, with an error in a change of 11%, against a bar of 3.5% and 22% for predicting no change", "least_change_taken_as_resolved": "13%"}, "mean bond length": {"bar": "missed, with an error in a change of 2.7% among films, against a bar of 2% and 22% for predicting no change", "least_change_taken_as_resolved": "4%"}, "mean coordination number": {"bar": "missed, with an error in a change of 13% (15% among films), against a bar of 10% and 69% for predicting no change", "least_change_taken_as_resolved": "17%"}}, "failed": {"Tauc gap, between like materials": "an error in a change of 29%, against a bar of 9% and 24% for predicting no change"}}, "atoms_in_the_cell": {"Ag": 18, "Ge": 27, "Se": 25, "Te": 30}, "density_g_per_cm3": 5.823, "youngs_modulus_gpa": 29.414, "mean_coordination": 3.7, "mean_bond_length_angstrom": 2.682, "formation_energy_ev_per_atom": -0.047, "bulk_modulus_gpa": 26.067, "shear_modulus_gpa": 11.21, "failures": [], "structure_from_the_learned_potential": {"cubic_cell_side_angstrom": 13.904, "positions_angstrom": {"Ag": [[5.269, 4.529, 5.305], [9.822, 1.707, 11.102], [5.945, 6.521, 11.659], [10.475, 5.035, 3.255], [9.454, 12.857, 11.59], [7.923, 3.755, 2.596], [10.753, 8.315, 6.171], [7.847, 8.671, 12.355], [7.198, 11.123, 10.756], [12.447, 6.983, 3.954], [6.674, 12.83, 5.432], [6.494, 10.056, 0.856], [12.0, 9.716, 3.8], [11.559, 5.083, 11.029], [8.142, 10.088, 3.149], [12.526, 2.281, 10.675], [8.472, 1.56, 8.549], [8.126, 9.109, 8.585]], "Ge": [[1.02, 10.296, 10.449], [5.011, 2.295, 8.113], [6.441, 0.376, 2.139], [13.641, 4.87, 6.326], [1.368, 6.641, 13.068], [6.552, 5.272, 8.689], [1.897, 2.786, 12.401], [11.61, 1.601, 7.458], [2.501, 8.916, 7.558], [11.005, 9.798, 10.047], [10.997, 9.728, 0.753], [12.387, 12.085, 7.174], [0.584, 7.791, 10.956], [3.259, 1.088, 0.669], [4.61, 9.517, 13.085], [6.321, 6.782, 2.667], [10.445, 12.345, 5.713], [3.854, 1.082, 4.46], [13.402, 13.092, 3.519], [13.588, 10.433, 0.366], [2.514, 6.299, 3.991], [5.208, 13.772, 8.556], [11.923, 2.836, 0.307], [10.121, 5.865, 0.818], [9.634, 0.035, 1.116], [1.408, 5.284, 8.517], [3.744, 12.243, 7.404]], "Se": [[10.086, 8.414, 2.551], [0.537, 4.953, 3.923], [6.612, 7.301, 7.578], [10.14, 4.092, 12.942], [11.2, 12.179, 3.397], [4.679, 10.073, 7.475], [4.587, 13.097, 1.202], [7.977, 12.794, 3.069], [0.859, 11.947, 1.958], [5.534, 9.136, 10.893], [4.188, 2.773, 13.17], [2.489, 2.015, 2.749], [7.842, 4.991, 10.616], [6.088, 1.759, 4.059], [1.29, 0.666, 13.354], [0.695, 4.417, 13.719], [6.94, 3.388, 7.109], [12.092, 13.671, 8.922], [6.662, 13.536, 11.959], [9.41, 11.371, 9.304], [13.177, 6.367, 9.505], [10.615, 3.207, 8.851], [7.339, 13.19, 7.925], [9.891, 0.777, 5.933], [13.611, 2.407, 6.509]], "Te": [[2.955, 7.349, 9.839], [11.631, 0.511, 12.803], [0.367, 8.948, 5.015], [7.883, 5.742, 4.437], [3.872, 6.992, 13.712], [7.133, 2.06, 10.981], [10.567, 2.145, 2.666], [4.255, 4.283, 9.614], [4.364, 4.956, 2.69], [13.327, 1.706, 2.831], [2.225, 8.706, 2.967], [12.65, 9.587, 7.932], [5.557, 9.136, 3.307], [1.202, 2.669, 9.92], [7.513, 6.441, 0.301], [13.821, 7.676, 1.192], [2.243, 10.773, 12.824], [7.655, 1.999, 0.538], [9.675, 7.565, 10.467], [3.918, 12.392, 4.765], [11.592, 7.552, 13.12], [11.06, 5.547, 5.949], [3.469, 6.62, 6.354], [3.073, 2.625, 6.344], [8.894, 10.952, 13.64], [4.211, 13.167, 10.848], [1.727, 12.737, 8.999], [12.629, 11.248, 11.513], [0.558, 12.84, 5.881], [8.784, 10.327, 5.893]]}}, "structure_relaxed_by_dft": {"cubic_cell_side_angstrom": 14.04, "positions_angstrom": {"Ag": [[5.749, 4.385, 4.938], [10.105, 1.762, 11.15], [6.146, 6.53, 11.582], [10.474, 5.158, 3.214], [9.657, 13.095, 11.769], [7.928, 3.83, 2.779], [10.496, 8.318, 6.458], [7.794, 8.868, 12.428], [6.992, 11.297, 10.794], [12.837, 6.589, 3.71], [6.738, 12.904, 5.508], [6.508, 10.283, 0.62], [11.84, 9.346, 3.993], [12.549, 4.76, 12.136], [8.025, 10.296, 3.12], [12.843, 2.161, 10.805], [8.705, 1.522, 8.53], [7.963, 9.449, 8.861]], "Ge": [[1.081, 10.45, 10.578], [5.034, 2.505, 8.183], [6.46, 0.407, 2.118], [13.734, 4.678, 6.475], [1.302, 6.95, 13.051], [6.882, 5.309, 8.78], [2.007, 2.88, 12.377], [11.813, 1.448, 7.564], [2.963, 9.054, 6.749], [11.02, 10.126, 10.256], [10.994, 9.922, 0.819], [12.446, 12.032, 7.3], [0.096, 7.897, 10.861], [3.321, 1.15, 0.584], [4.67, 9.521, 13.009], [6.351, 6.955, 2.49], [10.47, 12.325, 5.873], [3.842, 1.231, 4.493], [13.38, 13.082, 3.585], [13.624, 10.42, 0.445], [2.839, 6.477, 4.301], [5.202, 0.086, 8.752], [11.945, 2.964, 0.484], [10.137, 5.999, 0.802], [9.686, 0.103, 1.264], [0.693, 5.241, 8.786], [3.792, 12.52, 7.588]], "Se": [[9.905, 8.613, 2.495], [0.975, 4.88, 4.353], [7.446, 7.258, 7.634], [10.201, 4.153, 13.151], [11.231, 12.048, 3.561], [4.844, 10.399, 7.659], [4.624, 13.251, 1.136], [8.028, 12.972, 3.062], [0.681, 12.114, 1.907], [5.572, 9.063, 10.767], [4.272, 2.862, 13.221], [2.52, 2.072, 2.664], [8.122, 4.907, 10.715], [6.149, 1.719, 4.12], [1.34, 0.767, 13.367], [0.739, 4.554, 13.56], [7.07, 3.401, 7.179], [12.273, 13.674, 9.053], [6.85, 13.679, 12.05], [9.384, 11.633, 9.475], [12.711, 6.013, 9.845], [10.86, 3.132, 8.9], [7.299, 13.446, 8.033], [10.002, 0.658, 6.116], [13.842, 2.225, 6.588]], "Te": [[2.212, 7.334, 9.323], [11.829, 0.666, 12.998], [14.033, 8.608, 5.324], [8.002, 6.099, 4.343], [3.9, 6.957, 13.469], [7.406, 2.052, 11.007], [10.585, 2.17, 2.882], [4.454, 4.586, 9.653], [4.368, 5.181, 2.567], [13.328, 1.591, 2.966], [2.197, 8.995, 3.681], [12.547, 9.543, 8.171], [5.463, 9.313, 3.004], [1.323, 2.694, 9.818], [7.534, 6.538, 0.151], [13.889, 7.627, 1.306], [2.195, 10.703, 13.025], [7.762, 2.104, 0.65], [9.888, 7.857, 10.841], [3.927, 12.666, 4.931], [11.669, 7.667, 13.273], [11.272, 5.594, 5.896], [4.455, 6.849, 6.259], [3.226, 2.943, 6.334], [8.977, 11.134, 13.671], [4.322, 13.276, 11.071], [1.794, 12.935, 9.273], [12.802, 11.42, 11.708], [0.48, 12.676, 5.903], [8.67, 10.444, 5.94]]}}, "run_times": ["melt and quench on the learned potential PET-MAD-S 1.6, 6 runs (100 atoms): 2,725 to 4,035 s each on 4 vCPUs (AMD EPYC, Intel Xeon).", "r²SCAN+rVV10 relaxation in VASP, 6 runs (100 atoms): 582 to 1,880 s each on 16 vCPUs (AMD EPYC, Intel Xeon).", "a step, with no result, 4 runs: 81 to 106 s each on 16 vCPUs (AMD EPYC, Intel Xeon).", "r²SCAN+rVV10 elastic constants in VASP, 6 runs (100 atoms): 685 to 1,287 s each on 16 vCPUs (AMD EPYC, Intel Xeon).", "HSE06 levels in VASP, 4 runs (100 atoms): 166 to 258 s each on 16 vCPUs (AMD EPYC, Intel Xeon).", "r²SCAN optical spectrum in VASP, 4 runs (100 atoms): 599 to 927 s each on 16 vCPUs (AMD EPYC)."]}